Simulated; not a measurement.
{"property": "hyperfine couplings of a paramagnetic defect, as ESR and ENDOR would see them", "host": "wurtzite GaN", "formula": "GaN", "defect": "Be on a site of Ga", "symbol": "Be_Ga", "charge": 0, "spin_S": "1/2", "method": "Every coupling is calculated by DFT, and not measured, in the plane-wave PAW program VASP 6.6.1 (a patched build), with the tensors as in Szász, Hornos, Marsman and Gali (Phys. Rev. B 88, 075202). Each is under its method's name: the screened hybrid HSE06; DD-PBE0, an unscreened hybrid with a share of 1/ε∞ = 0.184 of exact exchange (with ε∞ from r²SCAN in our DFT code); the meta-GGA r²SCAN; or the GGA PBEsol. With less exact exchange a trapped carrier tends to spread further. The cell has 156 sites, on r²SCAN's lattice from our DFT code, with the Γ point alone, a cutoff of 405 eV and the PAW files Be_sv, Ga_d_GW and N. The starting structure and the spin came from an earlier search over sites, shapes and spins, in r²SCAN and HSE06 in our DFT code. HSE06 relaxed it at that spin, aiming at forces under 0.05 eV/Å. Each method was then made self-consistent at that one structure and spin, from HSE06's orbitals. To show the one k-point's error, which is probably smaller in the hybrids, PBEsol was also run on a 2×2×2 Monkhorst–Pack mesh. The contact term includes VASP's perturbative term for the core's polarisation at N, which VASP finds with a GGA's potential in every method. It leaves out the frozen core's polarisation at Ga. The calculation is scalar-relativistic, with no spin–orbit coupling, and so has no g shift and no orbital term. It has no vibrations either. Nuclear spins, moments and abundances are from EasySpin's table, after Stone (IAEA INDC(NDS)-0658 and 0650).", "lab_check": "For nuclei other than transition-metal guests' own, the method passed its check against 73 measured couplings of 45 centres: HSE06's median error in a coupling's size was 7%, with 65 within 30%. DD-PBE0's was 7%, r²SCAN's 10% and PBEsol's 19%. HSE06's median error in 16 measured quadrupole couplings' sizes was 8%, and 58 of 71 centres had the point group of their source's model. Signs weren't checked, and many of the measured values were read from abstracts or from others' tables. Another 8 measured centres have no finished calculation.", "known_error": "In tests in HSE06 on a few centres, the largest coupling of the atom with the most spin changed by up to 7% in a cell twice as large (5 centres, in SiC, AlN, Si₃N₄ and HfO₂), by up to 3% with a higher cutoff and finer grids (9 centres), and by under 1% when relaxed further (10). In the first two of those tests, weaker couplings changed by up to 11% and 6%. All of those were at the Γ point. For five more centres in smaller cells of InGaZnO₄, In₂O₃ and ZnO, three of them at a mean-value point, the higher cutoff and finer grids changed none by over 4%. In narrower gaps the spin reaches further, and the errors are larger: for Se⁺ in Si, in PBEsol, 512 sites on a mesh changed the nearest Si's coupling by about 20%, and a weaker one by over a factor of two. Each PAW file was tested on a few small radicals or free ions, against all-electron X2C in PySCF in the same functional, with the coupling's operator by our own code. Each isotope below has VASP's error in a for the worst test with s-like spin, and for the worst with pure p or d spin, whose a comes from polarisation alone, where there was such a test. Those errors are percentages of the all-electron HSE06 value, and a positive one lies on the side away from zero. With p or d spin, much of r²SCAN's and PBEsol's difference from HSE06 in a is this error in the core's treatment, so b and the atoms' spins compare the functionals more fairly. The field gradients weren't tested in that way. Quadrupole couplings of B, Zn, Ga, Ge and In may be somewhat off. Searching 61 defects again, with three times the random moves, found a lower state at 7 of their 183 stable charges (4%).", "definitions": "Couplings are for H = S·A·I, with the state's whole spin S, and include the sign of the isotope's magnetic moment. The isotropic part a is the contact term. The axial part b is half of the dipolar principal value of largest size, so an axial tensor has a + 2b along its axis and a − b across it. At g = 2, 28.0 MHz splits a line by 1 mT. Vzz is the electric field gradient's principal value of largest size, and η is |Vxx − Vyy|/|Vzz|. In the methods other than HSE06, b and Vzz are from the principal values whose axes lie nearest to HSE06's. An atom's spin is the net spin, in electrons, of all the space that is nearer to it than to any other atom, so a vacancy's is shared among its neighbours. The parts by angular momentum are those within its PAW sphere, which misses much of a diffuse orbital and can take in some of a neighbour's. Places are in Å from the defect's middle. They and the axes are in the Cartesian frame of the primitive cell below. A small v is a vacancy.", "notes": ["The quadrupole coupling of Be may be somewhat too large, through its PAW file.", "In r²SCAN the a of Be is a little rough. "], "structure_in_HSE06": {"in_words": "One Be lies 0.44 Å from a 4-fold site of Ga, with 3 N at 1.71 Å.", "atoms_as_element_x_y_z_spin": ["Be 0.00 0.00 0.00 0.01", "N 1.48 0.85 -0.18 0.02", "N -1.48 0.85 -0.18 0.02", "N 0.00 -1.71 -0.18 0.02", "N 0.00 0.00 2.65 0.80"]}, "spin_on_all_atoms_by_element": {"HSE06": {"Be": 0.01, "Ga": -0.01, "N": 1.01}, "DD-PBE0": {"Be": 0.01, "Ga": -0.01, "N": 1.0}, "r²SCAN": {"Be": 0.0, "Ga": -0.02, "N": 1.02}, "PBEsol": {"Be": 0.0, "Ga": 0.0, "N": 0.99}, "PBEsol on the mesh": {"Be": 0.01, "Ga": 0.01, "N": 0.99}}, "isotopes": {"⁹Be": {"I": "3/2", "γ/2π_MHz/T": -5.983, "Q_barn": 0.0529, "natural_abundance_percent": 100.0, "tests_on_radicals": {"with s-like spin": {"all_electron_a_in_HSE06_MHz": -180, "VASP's_error_percent": {"HSE06": 0, "r²SCAN": -8, "PBEsol": 1}}, "VASP's_error_in_b_in_HSE06_percent": -4}}, "¹⁴N": {"I": "1", "γ/2π_MHz/T": 3.078, "Q_barn": 0.02044, "natural_abundance_percent": 99.632, "tests_on_radicals": {"with s-like spin": {"all_electron_a_in_HSE06_MHz": 127, "VASP's_error_percent": {"HSE06": 2, "r²SCAN": 13, "PBEsol": 5}}, "with pure p spin": {"all_electron_a_in_HSE06_MHz": 26.2, "VASP's_error_percent": {"HSE06": 6, "r²SCAN": 67, "PBEsol": 22}}, "VASP's_error_in_b_in_HSE06_percent": 3}}, "⁶⁹Ga": {"I": "3/2", "γ/2π_MHz/T": 10.248, "Q_barn": 0.171, "natural_abundance_percent": 60.108, "tests_on_radicals": {"with s-like spin": {"all_electron_a_in_HSE06_MHz": 1783, "VASP's_error_percent": {"HSE06": -1, "r²SCAN": -3, "PBEsol": 0}}, "with pure p spin": {"all_electron_a_in_HSE06_MHz": -310, "VASP's_error_percent": {"HSE06": 22, "r²SCAN": 31, "PBEsol": 5}}, "VASP's_error_in_b_in_HSE06_percent": -2}}}, "about_the_shells": "No symmetry was imposed on the runs. The approximate point group has those of the crystal's operations that keep the nearby atoms within 0.07 Å (0.2 Å in a flexible network, if its bonds match), and the main spins and their couplings within 15%, in HSE06 or on a mesh if one was run. Spins and tensors are averaged over it, since the supercell and its k-point often have less symmetry than the defect. Where they split like nuclei by more than that, the group found is too low. A shell is the nuclei of one element that lie about as far from the defect's middle and whose principal values match within about 5% of the largest, by symmetry or by chance. Its values are their mean, and its place, neighbours and axis are those of one of them. Only the defect's own atoms, those with the most spin and the most strongly coupled are given, and none that lies nearly as close to the defect's image in the next cell. The values are for one frozen structure, whose spin can be gathered on fewer atoms than ESR finds. A real centre that hops or tunnels between like distortions shows their average, and one on another of the host's sites may differ.", "approximate_point_group": "C3v", "shells": [{"nucleus": "⁹Be", "count": 1, "role": "the defect's own", "place_Å": "0.00 0.00 0.00", "from_the_nearest_atom_with_the_most_spin_Å": 2.65, "neighbours": "3 N at 1.71 Å", "spin_on_each_atom": {"HSE06": 0.006, "DD-PBE0": 0.006, "r²SCAN": 0.002, "PBEsol": 0.004, "PBEsol on the mesh": 0.005}, "spin_in_its_sphere_in_HSE06": {"s": -0.001, "p": -0.002}, "isotropic_a_MHz": {"HSE06": 1.4, "DD-PBE0": 1.14, "r²SCAN": 1.66, "PBEsol": -0.16, "PBEsol on the mesh": -0.17}, "axial_b_MHz": {"HSE06": -0.57, "DD-PBE0": -0.53, "r²SCAN": -0.47, "PBEsol": -0.33, "PBEsol on the mesh": -0.38}, "principal_values_in_HSE06_MHz": [1.96, 1.96, 0.26], "axis_of_b_in_HSE06": "0.00 0.00 1.00", "quadrupole_coupling_eQVzz/h_MHz": {"HSE06": 2.09, "DD-PBE0": 2.07, "r²SCAN": 2.0, "PBEsol": 1.94, "PBEsol on the mesh": 1.96}, "η_in_HSE06": 0.0}, {"nucleus": "¹⁴N", "count": 1, "role": "the one with the most spin in HSE06", "place_Å": "0.00 0.00 2.65", "neighbours": "3 Ga at 1.94 Å", "spin_on_each_atom": {"HSE06": 0.798, "DD-PBE0": 0.766, "r²SCAN": 0.733, "PBEsol": 0.548, "PBEsol on the mesh": 0.595}, "spin_in_its_sphere_in_HSE06": {"s": 0.021, "p": 0.513}, "isotropic_a_MHz": {"HSE06": 30.4, "DD-PBE0": 27.4, "r²SCAN": 51.5, "PBEsol": 17.8, "PBEsol on the mesh": 19.4}, "core's_part_of_a_in_HSE06_MHz": -37.3, "axial_b_MHz": {"HSE06": 36.6, "DD-PBE0": 35.5, "r²SCAN": 34.4, "PBEsol": 25.0, "PBEsol on the mesh": 27.2}, "principal_values_in_HSE06_MHz": [104, -6.27, -6.27], "axis_of_b_in_HSE06": "0.00 0.00 1.00", "quadrupole_coupling_eQVzz/h_MHz": {"HSE06": 4.53, "DD-PBE0": 4.3, "r²SCAN": 3.94, "PBEsol": 2.41, "PBEsol on the mesh": 2.82}, "η_in_HSE06": 0.0}, {"nucleus": "⁶⁹Ga", "count": 3, "place_Å": "0.00 -1.90 3.05", "from_the_nearest_atom_with_the_most_spin_Å": 1.94, "neighbours": "4 N at 1.93 to 1.95 Å", "spin_on_each_atom": {"HSE06": -0.005, "DD-PBE0": -0.005, "r²SCAN": -0.006, "PBEsol": -0.001, "PBEsol on the mesh": -0.002}, "spin_in_its_sphere_in_HSE06": {"s": -0.005, "p": -0.011, "d": 0.009}, "isotropic_a_MHz": {"HSE06": -95.6, "DD-PBE0": -91.6, "r²SCAN": -96.3, "PBEsol": -71.1, "PBEsol on the mesh": -74.3}, "axial_b_MHz": {"HSE06": -0.58, "DD-PBE0": -0.78, "r²SCAN": -0.46, "PBEsol": -1.36, "PBEsol on the mesh": -1.44}, "principal_values_in_HSE06_MHz": [-96.7, -95.2, -94.8], "axis_of_b_in_HSE06": "1.00 0.00 0.00", "quadrupole_coupling_eQVzz/h_MHz": {"HSE06": 14.0, "DD-PBE0": 13.8, "r²SCAN": 13.3, "PBEsol": 12.2, "PBEsol on the mesh": 12.6}, "η_in_HSE06": 0.2}, {"nucleus": "¹⁴N", "count": 3, "place_Å": "0.00 -1.85 5.01", "from_the_nearest_atom_with_the_most_spin_Å": 2.99, "neighbours": "4 Ga at 1.95 Å", "spin_on_each_atom": {"HSE06": 0.043, "DD-PBE0": 0.046, "r²SCAN": 0.05, "PBEsol": 0.053, "PBEsol on the mesh": 0.055}, "spin_in_its_sphere_in_HSE06": {"s": 0.002, "p": 0.032}, "isotropic_a_MHz": {"HSE06": 4.08, "DD-PBE0": 3.69, "r²SCAN": 4.87, "PBEsol": 2.96, "PBEsol on the mesh": 2.91}, "core's_part_of_a_in_HSE06_MHz": -2.4, "axial_b_MHz": {"HSE06": 2.5, "DD-PBE0": 2.66, "r²SCAN": 2.84, "PBEsol": 2.85, "PBEsol on the mesh": 2.9}, "principal_values_in_HSE06_MHz": [9.07, 1.6, 1.56], "axis_of_b_in_HSE06": "0.00 -0.47 0.88", "quadrupole_coupling_eQVzz/h_MHz": {"HSE06": 0.21, "DD-PBE0": 0.23, "r²SCAN": 0.25, "PBEsol": 0.27, "PBEsol on the mesh": 0.26}, "η_in_HSE06": 0.32}, {"nucleus": "⁶⁹Ga", "count": 6, "place_Å": "1.60 -2.76 5.64", "from_the_nearest_atom_with_the_most_spin_Å": 4.37, "neighbours": "4 N at 1.94 to 1.95 Å", "spin_on_each_atom": {"HSE06": 0.001, "DD-PBE0": 0.001, "r²SCAN": 0.001, "PBEsol": 0.001, "PBEsol on the mesh": 0.001}, "spin_in_its_sphere_in_HSE06": {"d": 0.001}, "isotropic_a_MHz": {"HSE06": -6.05, "DD-PBE0": -6.44, "r²SCAN": -8.73, "PBEsol": -8.05, "PBEsol on the mesh": -7.83}, "axial_b_MHz": {"HSE06": 0.78, "DD-PBE0": 0.85, "r²SCAN": 0.85, "PBEsol": 0.93, "PBEsol on the mesh": 1.02}, "principal_values_in_HSE06_MHz": [-6.99, -6.66, -4.49], "axis_of_b_in_HSE06": "0.90 -0.37 0.24", "quadrupole_coupling_eQVzz/h_MHz": {"HSE06": 1.97, "DD-PBE0": 2.0, "r²SCAN": 2.07, "PBEsol": 2.15, "PBEsol on the mesh": 2.11}, "η_in_HSE06": 0.56}, {"nucleus": "⁶⁹Ga", "count": 1, "place_Å": "0.00 0.00 5.63", "from_the_nearest_atom_with_the_most_spin_Å": 2.98, "neighbours": "4 N at 1.95 Å", "spin_on_each_atom": {"HSE06": -0.003, "DD-PBE0": -0.003, "r²SCAN": -0.004, "PBEsol": -0.002, "PBEsol on the mesh": -0.002}, "spin_in_its_sphere_in_HSE06": {"p": -0.002, "d": -0.001}, "isotropic_a_MHz": {"HSE06": -5.34, "DD-PBE0": -5.29, "r²SCAN": -7.35, "PBEsol": -11.2, "PBEsol on the mesh": -9.43}, "axial_b_MHz": {"HSE06": 0.33, "DD-PBE0": 0.33, "r²SCAN": 0.27, "PBEsol": 0.38, "PBEsol on the mesh": 0.43}, "principal_values_in_HSE06_MHz": [-5.67, -5.67, -4.67], "axis_of_b_in_HSE06": "0.00 0.00 1.00", "quadrupole_coupling_eQVzz/h_MHz": {"HSE06": 1.24, "DD-PBE0": 1.25, "r²SCAN": 1.45, "PBEsol": 1.78, "PBEsol on the mesh": 1.68}, "η_in_HSE06": 0.0}, {"nucleus": "⁶⁹Ga", "count": 3, "place_Å": "0.00 -1.83 -2.14", "from_the_nearest_atom_with_the_most_spin_Å": 5.13, "neighbours": "4 N at 1.95 to 1.97 Å", "spin_on_each_atom": {"HSE06": 0.002, "DD-PBE0": 0.002, "r²SCAN": 0.002, "PBEsol": 0.002, "PBEsol on the mesh": 0.003}, "spin_in_its_sphere_in_HSE06": {"p": 0.002, "d": 0.001}, "isotropic_a_MHz": {"PBEsol": -6.73, "PBEsol on the mesh": -4.05}, "axial_b_MHz": {"HSE06": 1.38, "DD-PBE0": 1.54, "r²SCAN": 1.72, "PBEsol": 2.02, "PBEsol on the mesh": 2.09}, "principal_values_in_HSE06_MHz": [-4.21, -4.11, -0.02], "axis_of_b_in_HSE06": "0.00 -0.03 1.00", "quadrupole_coupling_eQVzz/h_MHz": {"HSE06": 3.21, "DD-PBE0": 3.2, "r²SCAN": 3.18, "PBEsol": 2.72, "PBEsol on the mesh": 3.01}, "η_in_HSE06": 0.46}, {"nucleus": "¹⁴N", "count": 3, "place_Å": "-1.48 0.85 -0.18", "from_the_nearest_atom_with_the_most_spin_Å": 3.31, "neighbours": "1 Be at 1.71 Å and 3 Ga at 1.95 to 1.97 Å", "spin_on_each_atom": {"HSE06": 0.018, "DD-PBE0": 0.019, "r²SCAN": 0.022, "PBEsol": 0.025, "PBEsol on the mesh": 0.025}, "spin_in_its_sphere_in_HSE06": {"s": 0.001, "p": 0.014}, "isotropic_a_MHz": {"HSE06": 1.42, "DD-PBE0": 1.24, "r²SCAN": 1.92, "PBEsol": 0.87, "PBEsol on the mesh": 1.04}, "core's_part_of_a_in_HSE06_MHz": -1.0, "axial_b_MHz": {"HSE06": 1.09, "DD-PBE0": 1.17, "r²SCAN": 1.3, "PBEsol": 1.39, "PBEsol on the mesh": 1.37}, "principal_values_in_HSE06_MHz": [3.61, 0.33, 0.32], "axis_of_b_in_HSE06": "0.44 -0.25 0.86", "quadrupole_coupling_eQVzz/h_MHz": {"HSE06": -0.87, "DD-PBE0": -0.88, "r²SCAN": -0.91, "PBEsol": -0.96, "PBEsol on the mesh": -0.94}, "η_in_HSE06": 0.71}], "agreement_between_methods": {"about": "Each is against HSE06. The overlap is 1 − Σ|s − s′|/Σ(|s| + |s′|) over all atoms, and is 1 where their spins are the same. The counts and the mean are over the shells above that have a principal value of 5 MHz or more in HSE06, and the mean is of the changes' sizes, in the principal value whose axis lies nearest to that of HSE06's largest.", "DD-PBE0": {"overlap_of_the_atoms'_spins": 0.97, "shells_with_the_same_sign_of_a": "5 of 5", "same_strongest_shell": true, "mean_change_in_the_largest_principal_value_percent": 3}, "r²SCAN": {"overlap_of_the_atoms'_spins": 0.93, "shells_with_the_same_sign_of_a": "5 of 5", "same_strongest_shell": true, "mean_change_in_the_largest_principal_value_percent": 21}, "PBEsol": {"overlap_of_the_atoms'_spins": 0.76, "shells_with_the_same_sign_of_a": "5 of 5", "same_strongest_shell": false, "mean_change_in_the_largest_principal_value_percent": 40}}, "host_crystal": {"space_group": "P6_3mc", "primitive_cell_Å": ["3.1839 0.0000 0.0000", "-1.5920 2.7574 0.0000", "0.0000 0.0000 5.1846"], "supercell_matrix": [[3, -1, 1], [-2, -3, 2], [1, -2, -2]], "nearest_image_Å": 12.6}, "run_times": ["a rough start in PBEsol or PBEsol+U, an HSE06 relaxation, and the couplings in HSE06 and then in the three other methods, and in PBEsol on a mesh, in VASP (156 atoms): 12,977 s on 32 vCPUs (Intel Xeon)."]}